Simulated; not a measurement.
{"material": "amorphous B₇₀H₃₀ at 2.133 g/cm³", "nominal_atomic_percent": {"B": 70.0, "H": 30.0}, "how_its_cells_were_made": "Learned potentials (NEPs) cooled 6 melts of about 127 atoms (starting temperature 1900 to 2300 K) at 4.2 to 5.1 K/ps, at the stated density. Of several coolings of each, the amorphous one of lowest energy was annealed by the learned potential PET-MAD. The amorphous ones were 6 from NEP89. VASP, in r²SCAN+rVV10 without spin, then relaxed each glass's atoms at 0 K. Springs hindered gas molecules from forming while it was hot. The density is an input. So fast a quench leaves far more dangling bonds than a real film has, and the composition may really crystallise or unmix.", "caution": "Some of these results are doubtful; see the notes after them.", "remarks": ["Some of these results are doubtful; see the notes after them."], "cells": 3, "density": {"method": "It's an input.", "g_per_cm3": 2.13}, "pressure": {"method": "The static pressure at that density, in r²SCAN+rVV10 by our DFT code.", "known_error": "It was within 1.5 GPa of VASP's in 19 films. It depends on the quench, and isn't a prediction of a deposited film's stress.", "caution": "Some of these results are doubtful; see the notes after them.", "gpa": 17.4, "notes_on_the_results": {"caution": ["At this density the quenched network is strongly compressed, so the values below aren't those of a film that is free of stress."]}}, "thermal_conductivity": {"method": "Calculated by the harmonic theory of Allen and Feldman, in r²SCAN+rVV10 without spin, by our plane-wave PAW DFT code. That relaxed each cell's atoms again at its volume, to 0.003 eV/Å, and found its force constants by perturbation theory, at 500 eV and the k-point (¼, ¼, ¼). They were interpolated to 4×4×4 wavevectors, with the long-ranged forces of the Born charges. Those forces are left out in cells 2 and 3, and the levels there are smeared by 0.05 eV. A mode's diffusivity sums its couplings to the others by the heat flux, and we gave that sum's delta function a Gaussian's standard deviation of 2.1 to 2.2 meV, which is four spacings of the lower half of the modes. The modes have Bose–Einstein statistics, and the structure is frozen at every temperature. Anharmonicity, the long free paths of sound waves, any electrons' heat and a film's interfaces are left out.", "known_error": "It failed its check, and can read far too low. For 17 films of silicon nitride, silicon and carbon at room temperature, it gave a median 0.7 of the measured value, and 0.4 to 1.0 for eight in ten. It told them apart no better than one constant does. Hydrogenated silicon came out at a third of the measured value, and a bulk diamond-like carbon at under a tenth. Three carbon films read 0.8 to 1.5 at room temperature, and 0.4 to 0.9 at 100 K.", "numerical_tests": "In tests on ten networks' cells, more k-points moved the value at 300 K by 1% or less, and the Born charges' forces by up to 3%. Twice the atoms raised silicon's by 11%. VASP's force constants, with our own sum, agreed within about 1% in one cell.", "cautions": ["Some of these results are doubtful; see the notes after them."], "at_300_k_w_per_m_k": 1.13, "its_standard_error_over_the_cells": 0.03, "by_cell_at_300_k_w_per_m_k": {"1": 1.11, "2": 1.19, "3": 1.1}, "thermal_diffusivity_at_300_k_mm2_per_s": 0.442, "by_temperature_w_per_m_k": {"100 K": 0.382, "150 K": 0.609, "200 K": 0.812, "250 K": 0.986, "300 K": 1.13, "400 K": 1.34, "500 K": 1.47, "600 K": 1.56}, "notes_on_the_results": {"cautions": ["In every cell, halving or doubling the Gaussian changes the value at 300 K by 10 to 17%.", "In every cell, halving or doubling the Gaussian changes the value at 100 K by 28 to 41%.", "Cell 2: Its response to a field was very uneven, or off by over 10% by the program's estimate, so it was run again without the field.", "Cell 3: Its response to a field was very uneven, or off by over 10% by the program's estimate, so it was run again without the field."]}}, "minimum_thermal_conductivity": {"method": "Cahill and Pohl's formula, for comparison, with the speeds of sound from Voigt's averages of VASP's r²SCAN+rVV10 elastic constants. For those a learned potential proposed how the ions follow a strain.", "known_error": "For 17 films, the value at 300 K was a median 0.75 of the measured one, and 0.55 to 1.5 for eight in ten. It told them apart no better than one constant does.", "longitudinal_and_transverse_speeds_km_per_s": [12.0, 6.97], "at_300_k_w_per_m_k": 2.0, "at_high_temperature_w_per_m_k": 4.3}, "thermodynamics": {"method": "Our harmonic sums over the same r²SCAN+rVV10 modes of our DFT code, at constant volume.", "known_error": "They weren't checked against measurements. They leave out anharmonicity, expansion, the glass transition and the configurational entropy.", "heat_capacity_j_per_g_k": {"100 K": 0.156, "150 K": 0.371, "200 K": 0.641, "250 K": 0.927, "300 K": 1.2, "400 K": 1.64, "500 K": 1.96, "600 K": 2.19}, "vibrational_entropy_at_300_k_j_per_k_and_mole_of_atoms": 5.28, "zero_point_energy_mev_per_atom": 175.0}, "vibrations": {"method": "Our sums over the same harmonic r²SCAN+rVV10 modes and Allen–Feldman diffusivities of our DFT code, with the cells pooled. A participation ratio is 1 where all atoms share a mode's energy equally.", "known_error": "They weren't checked against measurements. In four cells of various glasses, VASP's wavenumbers agreed within about 5 cm⁻¹ (root mean square). So small a cell describes the lowest band poorly, and overstates a localised mode's participation ratio.", "columns": ["per cent of the modes", "their mean diffusivity in mm²/s", "per cent of the conductivity at 300 K", "their mean participation ratio at Γ", "per cent of the infrared intensity at Γ, by the Born charges of cell 1"], "by_wavenumber_per_cm": {"0 to 200": [2.3, 2.08, 27.4, 0.31, 1.0], "200 to 400": [10.0, 0.643, 32.8, 0.4, 6.7], "400 to 600": [15.4, 0.317, 18.5, 0.37, 9.5], "600 to 800": [21.8, 0.242, 13.6, 0.41, 12.8], "800 to 1000": [23.1, 0.181, 6.6, 0.34, 19.1], "1000 to 1200": [13.7, 0.081, 1.1, 0.18, 13.1], "1200 to 1400": [2.0, 0.022, 0.0, 0.05, 1.6], "1400 to 1600": [0.5, 0.0, 0.0, 0.01, 1.5], "1600 to 1800": [0.6, 0.001, 0.0, 0.01, 0.3], "1800 to 2000": [0.4, 0.0, 0.0, 0.01, 0.0], "2000 to 2200": [1.2, 0.001, 0.0, 0.01, 11.7], "2200 to 2400": [0.8, 0.0, 0.0, 0.01, 1.3], "2400 to 2600": [0.4, 0.003, 0.0, 0.01, 11.2], "2600 to 2800": [4.3, 0.002, 0.0, 0.01, 7.8], "2800 to 3000": [3.3, 0.002, 0.0, 0.01, 2.4], "3000 to 3200": [0.1, 0.0, 0.0, 0.01, 0.0]}}, "notes_on_the_results": {"caution": ["Some or all of this glass's cells have partly unmixed, into domains about as wide as a cell. So the values can depend on the cell's size, and needn't be a uniform glass's."], "remarks": ["At this density 3 of the 6 melts ended with a large hole, or with no network that runs through the cell in all three directions, and are left out."]}, "run_times": ["r²SCAN+rVV10 relaxation, perturbation theory with a field and Allen–Feldman sums in our DFT code, 3 runs (126 atoms): 420 to 538 s each on 16 vCPUs (AMD EPYC, Intel Xeon).", "r²SCAN+rVV10 relaxation, perturbation theory and Allen–Feldman sums in our DFT code, 2 runs (126 atoms): 314 to 338 s each on 16 vCPUs (AMD EPYC)."]}